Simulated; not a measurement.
{"formula": "Fe3Si", "space_group": "Immm", "property": "orbital make-up of the electronic states", "method": {"name": "r²SCAN, with Löwdin's projections of the states", "program": "our DFT code", "known_error": "In our tests on 61 crystals, our DFT code and VASP agreed within 0.05 eV on a centre and 1 point on a share nine times in ten, but another choice of orbitals often changes a share by 10 to 60% of itself, and typically moves a centre by 0.1 eV, or by 0.3 for an early metal's d and 0.7 for a metal's p."}, "notes": ["Our DFT code projects the states on free atoms' orbitals, made orthogonal by Löwdin's method, and our own script averages over energy, so counts and shares are approximate.", "A shell's centre is the mean energy of the middle 80% of its filled states, over all its element's atoms, and its marks are the means around their 10% and 90% points. Its count includes its share of the bonds, so a formally empty shell has one too.", "Energies are from the Fermi level, and states are counted down to −12 eV, or −17 for Si 3p. A shell may have gaps between its marks, so its centre is a mean and needn't be a level. Weight in a distant band can pull a mark far out, and the centre too.", "Densities of states are of both spins, and are converged to about 5%, except beside narrow peaks and in dips. Those at the Fermi level are averaged over about 0.1 eV, so beside a steep edge they take in its tail.", "The rest of the states lies in shells that aren't named, such as most elements' outer s, or in no orbital, as between the atoms. Most metals' empty p shells aren't projected on, so their neighbours' counts and shares take in part of that weight.", "The remaining notes are on the crystal's structure and ground state.", "r²SCAN puts the magnetic metals Cr, Fe and Co too low in energy beside many of their compounds, so one that has been made can seem unstable, most of all where that element is among its competing phases.", "r²SCAN can give a metal moments that are too large, or that the real one lacks, and can choose the wrong order."], "caution": "The crystal's structure or ground state is in some doubt; see the notes after the results.", "structure": {"cell": {"a": 3.056, "b": 3.916, "c": 7.661}, "sites": [["Fe", "2a", 0, 0, 0], ["Fe", "4j", 0.5, 0, 0.2482], ["Si", "2c", 0.5, 0.5, 0]], "relaxed_in": "r²SCAN", "starting_structure": "a calculated one from the Alexandria database"}, "values": {"filled_shells": {"Fe 3d": {"electrons_per_atom": 6.8, "centre_eV": -2.75, "lower_mark_eV": -5.0, "upper_mark_eV": -1.0}, "Si 3p": {"electrons_per_atom": 3.2, "centre_eV": -4.8, "lower_mark_eV": -7.4, "upper_mark_eV": -1.6}}, "states_at_the_fermi_level_per_eV_per_atom": 0.51, "mean_states_per_eV_per_atom_in_ranges_from_the_fermi_level": {"−1.5 to 0 eV": 0.77, "−0.3 to 0 eV": 0.51, "0 to 0.3 eV": 0.5, "0 to 1.5 eV": 0.62}, "shares_at_the_fermi_level_percent": {"Fe 3d": 78, "Si 3p": 10, "the rest": 11}, "states_at_the_fermi_level_per_eV_per_atom_of_its_element": {"Fe 3d": 0.53, "Si 3p": 0.21}}, "ground_state": {"method": "r²SCAN", "program": "our DFT code", "energy_above_hull_meV_per_atom": 33, "magnetic_order": "ferromagnetic"}, "notes_on_the_results": {"notes": ["Within 1.5 eV of the Fermi level the density of states, per eV and atom and averaged over about 0.1 eV, is highest (1.50) at the lower end of that range. Within 1.5 eV of the Fermi level it is lowest (0.49) at −0.40 eV.", "The remaining notes are on the crystal's structure and ground state.", "The crystal lies 33 meV per atom above another structure of this formula, one from our own calculations in space group Pm-3n.", "Another structure of this formula, a measured one (COD 9015475) in space group Fm-3m, lies 18 meV per atom below the crystal."]}, "run_times": {"this_property": ["Our DFT code, r²SCAN single point with density of states (4 atoms, 12×12×12 k-mesh, 23×23×23 k-mesh for the density of states, spin-polarised): 32 s on 16 vCPUs (Intel Xeon)."]}}